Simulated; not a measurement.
{"material": "amorphous Ge₂₈Si₈Te₆₄", "family": "selector and phase-change alloys", "design": {"base": "Te", "second": "Ge", "second_percent": 28, "third": "Si", "third_percent": 8, "fourth": null, "fourth_percent": 0}, "nominal_atomic_percent": {"Ge": 28.0, "Si": 8.0, "Te": 64.0}, "method": "A learned potential (a NEP) cooled 6 melts of about 100 atoms (starting temperature 1200 K) at 0.7 K/ps, under 0.3 GPa, and another, PET-MAD, annealed them. r²SCAN+rVV10 then relaxed each glass's atoms and volume at 0 K. The melts were cooled under a load, which was chosen to bring six trial glasses near their measured densities. So fast a quench leaves more disorder than a real glass has, and the composition may really crystallise or unmix. VASP then calculated the cells in r²SCAN+rVV10 at one k-point, without spin. A cell counts as relaxed if no force is over 0.15 eV/Å. A learned potential proposes how the ions follow a strain or a field, and directions in which it slides are pinned. That can leave one cell's modulus a fifth too high. The moduli are Voigt's averages, an upper bound. Neighbours are counted within 0.4 Å of the sum of their covalent radii but not across four-membered rings, and their means are over the atoms. The mean bond length averages each kind of bond's median. The formation energy is from the elements' crystals and molecules, whose runs had their own cutoff and k-meshes, with no correction. The electrons' responses are plain r²SCAN's. The spectrum is of independent electrons on a finer mesh, with the empty bands raised by HSE06's shift. Tauc's line is fitted where α is 100,000 to 400,000 per cm. The index is at 1550 nm, from that spectrum alone. The index leaves out the defects' absorption, below the Tauc gap or under 0.25 eV in r²SCAN. A nearly gapless cell's index can be a fifth from the others'.", "check_against_measurements": {"summary": "Against measurements on chalcogenide films and glasses, this method's mean error, and its root-mean-square error in a change, were: density 3% low and 4% (32 cases, and 1 with no value); Young's modulus 14% low and 20% (32 cases); index 7% high and 11% (18 cases); dielectric constant κ 4% high and 24% (8 cases, and 2 with no value); Tauc gap 22% low and 29% (27 cases). Over amorphous materials of all sorts, they were 1% high and 2% for 50 bond lengths, and 1% high and 13% for 53 coordination numbers. Between like materials the Tauc gap did no better than predicting no change. There were too few cases to judge dielectric constant κ. No formation energy or thermal conductivity was compared.", "properties": {"density": {"bar": "met", "least_change_taken_as_resolved": "10%"}, "Young's modulus": {"bar": "missed, with an error in a change of 20%, against a bar of 13% and 44% for predicting no change", "least_change_taken_as_resolved": "22%"}, "refractive index": {"bar": "missed, with an error in a change of 11%, against a bar of 3.5% and 22% for predicting no change", "least_change_taken_as_resolved": "13%"}, "mean bond length": {"bar": "missed, with an error in a change of 2.7% among films, against a bar of 2% and 22% for predicting no change", "least_change_taken_as_resolved": "4%"}, "mean coordination number": {"bar": "missed, with an error in a change of 13% (15% among films), against a bar of 10% and 69% for predicting no change", "least_change_taken_as_resolved": "17%"}}, "failed": {"Tauc gap, between like materials": "an error in a change of 29%, against a bar of 9% and 24% for predicting no change"}}, "remarks": ["Tauc's line is fitted to the cells' mean r²SCAN spectrum of independent electrons, raised by that much, where α is 100,000 to 400,000 cm⁻¹."], "density_g_per_cm3": {"mean": 5.148, "standard_error": 0.04, "cells": 6}, "youngs_modulus_gpa": {"mean": 21.498, "standard_error": 0.973, "cells": 6}, "refractive_index": {"mean": 3.98, "standard_error": 0.045, "cells": 4}, "static_dielectric_constant": {"mean": 22.557, "standard_error": 1.282, "cells": 2}, "tauc_gap_ev": {"mean": 0.607, "standard_error": 0.034, "cells": 4}, "mean_coordination": {"mean": 2.74, "standard_error": 0.022, "cells": 6}, "mean_bond_length_angstrom": {"mean": 2.636, "standard_error": 0.014, "cells": 6}, "formation_energy_ev_per_atom": {"mean": 0.047, "standard_error": 0.003, "cells": 6}, "reuss_lower_bound_on_youngs_modulus_gpa": 19.977, "neighbours": {"Ge": {"Ge": {"number": 0.369, "median_distance_angstrom": 2.533}, "Si": {"number": 0.065, "median_distance_angstrom": 2.418}, "Te": {"number": 3.155, "median_distance_angstrom": 2.657}}, "Si": {"Ge": {"number": 0.229, "median_distance_angstrom": 2.418}, "Si": {"number": 0.125, "median_distance_angstrom": 2.314}, "Te": {"number": 3.646, "median_distance_angstrom": 2.531}}, "Te": {"Ge": {"number": 1.38, "median_distance_angstrom": 2.657}, "Si": {"number": 0.456, "median_distance_angstrom": 2.531}, "Te": {"number": 0.375, "median_distance_angstrom": 2.829}}}, "spectrum": {"note": "Near and below the gap it includes the defect states that so fast a quench leaves.", "photon_energy_ev": [0.1, 0.6, 1.1, 1.6, 2.1, 2.6, 3.1, 3.6], "epsilon_2": [0.0, 0.629, 4.371, 9.141, 10.808, 11.638, 11.903, 12.206]}, "notes_on_the_results": {"remarks": ["Cell 2 gave no response to a field. Its ε∞ was very uneven or far too large, as a level in the gap can make it, and is left out.", "Cell 3 gave no response to a field. The electrons didn't reach self-consistency.", "HSE06's highest filled and lowest empty levels at Γ, which may be a defect's, lie 0.66, 0.58, 0.86, 0.84 eV apart in the cells. It puts the six levels on each side of the gap 0.34 eV further apart, on average, than r²SCAN does.", "The cells' own indices are 3.948, 3.971, 3.895, 4.106, and those cells' mean density is 5.117 g/cm³.", "These cells' mean spectrum absorbs at the index's wavelength (α is about 20,000 cm⁻¹), so that figure is the real part."]}, "run_times": ["melt and quench on a learned NEP in LAMMPS, and an anneal on PET-MAD-S 1.6, 6 runs (100 atoms): 968 to 1,077 s each on 4 vCPUs (AMD EPYC).", "r²SCAN+rVV10 relaxation in VASP, 6 runs (100 atoms): 743 to 1,691 s each on 16 vCPUs (AMD EPYC).", "r²SCAN response to a field in VASP, 3 runs (100 atoms): 1,700 to 3,333 s each on 16 vCPUs (AMD EPYC, Intel Xeon).", "r²SCAN+rVV10 force constants in VASP, 3 runs (100 atoms): 490 to 1,037 s each on 16 vCPUs (AMD EPYC, Intel Xeon).", "r²SCAN+rVV10 elastic constants in VASP, 6 runs (100 atoms): 931 to 1,288 s each on 16 vCPUs (AMD EPYC, Intel Xeon).", "HSE06 levels in VASP, 4 runs (100 atoms): 154 to 281 s each on 16 vCPUs (AMD EPYC, Intel Xeon).", "r²SCAN optical spectrum in VASP, 4 runs (100 atoms): 545 to 1,308 s each on 16 vCPUs (AMD EPYC, Intel Xeon).", "r²SCAN response to a field in VASP, with no result: 4,428 s on 16 vCPUs (Intel Xeon)."]}